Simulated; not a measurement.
{"formula": "Zr2Bi", "space_group": "C2/m", "property": "plasma frequency and Fermi velocity", "method": {"name": "r²SCAN", "program": "The DFT code and BoltzTraP2 26.3.1", "known_error": "In our tests on 28 metals, its plasma frequencies missed the measured ones by 13% in the median and were mostly too high, most of all in the magnets Fe and FeSn, at 1.7 and 2.6 times the measured."}, "notes": ["BoltzTraP2 interpolated the bands from 2871 irreducible k-points. The sums over the Fermi surface are at 300 K, without spin–orbit coupling. The plasma frequency is Drude's, unscreened. All electrons are taken to have one mean free path λ, which isn't calculated. Correlations that make electrons heavier are left out."], "structure": {"cell": {"a": 11.096, "b": 3.877, "c": 7.504, "beta": 114.86}, "sites": [["Zr", "4i", 0.0227, 0, 0.2858], ["Zr", "4i", 0.3486, 0, 0.9501], ["Bi", "4i", 0.3288, 0, 0.3592]], "relaxed_in": "r²SCAN", "starting_structure": "a calculated one from the Alexandria database"}, "values": {"plasma_frequency_eV": 2.49, "rms_fermi_velocity_1e5_m_per_s": 3.58, "resistivity_times_mean_free_path_1e-16_ohm_m2": 31.3, "lowest_plasma_frequency_eV": 2.08, "highest_plasma_frequency_eV": 2.72, "resistivity_times_mean_free_path_along_best_axis_1e-16_ohm_m2": 26.7, "resistivity_times_mean_free_path_along_worst_axis_1e-16_ohm_m2": 38.8}, "ground_state": {"method": "r²SCAN", "program": "dft", "energy_above_hull_meV_per_atom": 49, "magnetic_order": "none"}, "notes_on_the_results": {"notes": ["The plasma frequency is 2.72 eV at 21° from [101], 2.61 along b and 2.08 at 3° from [10−1], with a root mean square of 2.49. On their own k-mesh, these sums have 0.45 states per eV and atom at the Fermi level.", "The resistivity times λ is 26.7 × 10⁻¹⁶ Ω m² at 15° from [101], 30.6 along b and 38.8 at 9° from [10−1], with a harmonic mean of 31.3.", "The remaining notes are on the crystal's structure and ground state.", "The crystal lies 49 meV per atom above another structure of this formula, one built by analogy with a form of Zr₂Sb, in space group I4/mmm."]}, "run_times": {"this_property": ["r²SCAN single point with band energies (6 atoms, 300 k-points, bands at 144 k-points): 23 s on 4 vCPUs (Intel Xeon).", "r²SCAN single point with band energies, 7 runs (6 atoms, 300 k-points): from 8 s (bands at 320 k-points) to 28 s (bands at 1,102 k-points) on 16 vCPUs, summing to 1.9 min.", "BoltzTraP2, band interpolation and Boltzmann transport, 4 runs (6 atoms, 5 bands): from 3 s (144 irreducible k-points) to 51 s (2,871 irreducible k-points) on 4 vCPUs (AMD EPYC), summing to 64 s.", "Together these used 36 vCPU-minutes."]}}